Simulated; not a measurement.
{"formula": "C28H36N2O4S2", "space_group": "P-1", "property": "effective masses", "method": {"name": "r²SCAN+rVV10 without spin–orbit coupling or phonons, as the bare bands' conductivity masses, averaged over each edge's carriers at 300 K", "program": "The DFT code and BoltzTraP2 26.3.1"}, "notes": ["A carrier's mass is the harmonic mean over directions.", "The distance to the next band is the least at one k-point, among the states within 0.1 eV of the edge.", "Values are capped at 50 mₑ. A heavier mass is only rough, and the interpolation's noise can make it far too light.", "Coordinates of k are in the reciprocal axes of the conventional cell.", "The remaining notes are on the crystal's structure and ground state.", "In a crystal of molecules, the gap in r²SCAN+rVV10 was typically 35 to 45% narrower than by G₀W₀ in our tests."], "structure": {"cell": {"a": 4.827, "b": 8.577, "c": 16.007, "alpha": 73.79, "beta": 83.6, "gamma": 75.6}, "sites": [["C", "2i", 0.0122, 0.288, 0.1699], ["C", "2i", 0.0136, 0.8052, 0.8961], ["C", "2i", 0.1572, 0.7092, 0.5354], ["C", "2i", 0.2431, 0.1927, 0.2346], ["C", "2i", 0.2313, 0.7049, 0.9644], ["C", "2i", 0.2539, 0.7945, 0.0322], ["C", "2i", 0.313, 0.7188, 0.4585], ["C", "2i", 0.3539, 0.6367, 0.3874], ["C", "2i", 0.3566, 0.1712, 0.6444], ["C", "2i", 0.3502, 0.3407, 0.7509], ["C", "2i", 0.4604, 0.7721, 0.1752], ["C", "2i", 0.4443, 0.9303, 0.4995], ["C", "2i", 0.4643, 0.6903, 0.102], ["C", "2i", 0.4791, 0.8398, 0.4382], ["H", "2i", 0.0164, 0.6268, 0.5663], ["H", "2i", 0.0548, 0.4101, 0.1352], ["H", "2i", 0.0418, 0.8288, 0.0637], ["H", "2i", 0.0708, 0.9234, 0.8614], ["H", "2i", 0.1966, 0.1612, 0.0712], ["H", "2i", 0.1938, 0.0747, 0.2725], ["H", "2i", 0.1952, 0.6864, 0.7949], ["H", "2i", 0.1741, 0.5858, 0.9974], ["H", "2i", 0.1249, 0.3371, 0.7646], ["H", "2i", 0.2624, 0.264, 0.2799], ["H", "2i", 0.2409, 0.8018, 0.2022], ["H", "2i", 0.3154, 0.9128, 0.0001], ["H", "2i", 0.3192, 0.3363, 0.9279], ["H", "2i", 0.3683, 0.4695, 0.7392], ["H", "2i", 0.4528, 0.1638, 0.2016], ["H", "2i", 0.4104, 0.5687, 0.13], ["H", "2i", 0.4424, 0.6719, 0.9323], ["H", "2i", 0.4748, 0.1089, 0.8494], ["O", "2i", 0.181, 0.096, 0.6854], ["O", "2i", 0.24, 0.5335, 0.3755], ["N", "2i", 0.4403, 0.296, 0.6696], ["S", "2i", 0.2123, 0.8523, 0.584]], "relaxed_in": "r²SCAN+rVV10", "starting_structure": "a measured one from the Crystallography Open Database"}, "values": {"electron_mass_mₑ": 3.0, "electron_masses_by_direction_mₑ": {"at 5° from b": 1.3, "at 6° from the normal to the bc plane": 5.0, "normal to the ab plane": "over 50"}, "electron_density_of_states_mass_mₑ": 3.4, "effective_density_of_conduction_states_at_300_K_per_cm3": 1.5e+20, "conduction_bottom_at": "zone-boundary point k = (0, 0.5, 0)", "distance_to_the_next_conduction_band_eV": 0.66, "hole_mass_mₑ": 4.2, "hole_masses_by_direction_mₑ": {"at 4° from a": 2.0, "at 11° from b": 4.3, "normal to the ab plane": "over 50"}, "hole_density_of_states_mass_mₑ": 3.9, "effective_density_of_valence_states_at_300_K_per_cm3": 1.9e+20, "valence_top_at": "zone-boundary point k = (0.5, 0.5, 0)", "distance_to_the_next_valence_band_eV": 0.74}, "ground_state": {"method": "r²SCAN+rVV10", "program": "dft", "energy_above_hull_meV_per_atom": 130, "magnetic_order": "none"}, "notes_on_the_results": {"notes": ["Electrons, whose edge lies at the zone-boundary point k = (0, 0.5, 0): 1.26 mₑ at 5° from b, 4.99 at 6° from the normal to the bc plane and 11000 normal to the ab plane, with a harmonic mean of 3.01. Their density-of-states mass, with all bands and valleys, is 3.35 mₑ. At the edge's own wavevector, the next band lies 0.85 eV higher. Among the states within 0.1 eV of the edge, that vertical distance falls to about 0.66 eV.", "Holes, whose edge lies at the zone-boundary point k = (0.5, 0.5, 0): 2.04 mₑ at 4° from a, 4.34 at 11° from b and 23000 normal to the ab plane, with a harmonic mean of 4.16. Their density-of-states mass, with all bands and valleys, is 3.87 mₑ. At the edge's own wavevector, the next band lies 0.84 eV lower. Among the states within 0.1 eV of the edge, that vertical distance falls to about 0.74 eV.", "The remaining notes are on the crystal's structure and ground state.", "Its volume ends 6% smaller than in the measured structure from which it began. The calculation leaves out thermal and zero-point expansion."], "on_the_method": {"known_error": "We have no test on crystals of molecules or on bands as narrow as its electrons' and holes', whose masses depend strongly on the functional, and whose real carriers often hop as small polarons."}}, "run_times": {"this_property": ["r²SCAN+rVV10 single point with band energies, 4 runs (72 atoms, 24 k-points): from 33 s (bands at 58 k-points) to 65 s (bands at 320 k-points) on 16 vCPUs, summing to 3.3 min.", "BoltzTraP2, band interpolation and Boltzmann transport (72 atoms, 2 bands, 308 irreducible k-points): 2 s on 4 vCPUs (AMD EPYC).", "Together these used 53 vCPU-minutes."]}}